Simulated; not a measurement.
{"formula": "CsZnF4", "space_group": "C2/c", "property": "electric field gradients and quadrupole couplings", "method": {"name": "r²SCAN", "program": "dft", "known_error": "In our tests on 74 crystals, none a known magnet or with a U, 83 quadrupole couplings lay typically 10% from the measured ones, but small ones can be far off, and in four salts with nearly degenerate d orbitals Fe's Mössbauer splittings were mostly 1.6 to 3 times too large."}, "notes": ["The gradients are for atoms at rest. Vzz is the tensor's principal value of largest size. A coupling is the size of eQVzz/h, for the isotope's tabulated quadrupole moment Q (Stone, IAEA, INDC(NDS)-0833, 2021). A site's number counts its element's sites in the structure's order.", "The gradients are those of the magnetic state, whose order, uneven filling of the orbitals or slight distortion can give a site a gradient or an asymmetry that the structure's symmetry forbids. Where it makes a site's atoms differ, the largest is given. An NQR line leaves out the hyperfine field of that order, which would split it.", "The remaining notes are on the crystal's structure and ground state.", "r²SCAN can choose the wrong magnetic order, or give one to a crystal that really has none."], "caution": "The crystal's structure or ground state is in some doubt; see the notes after the results.", "structure": {"cell": {"a": 13.642, "b": 5.638, "c": 5.552, "beta": 113.27}, "sites": [["Cs", "4e", 0, 0.238, 0.25], ["Zn", "4c", 0.25, 0.25, 0], ["F", "8f", 0.1039, 0.2769, 0.8488], ["F", "8f", 0.2368, 0.0449, 0.2546]], "relaxed_in": "r²SCAN", "starting_structure": "a calculated one from the Alexandria database"}, "values": {"sites": {"Cs": {"Vzz_1e21_V_per_m2": -0.98, "asymmetry": 0.35, "isotope": "133Cs", "quadrupole_coupling_size_MHz": 0.082, "highest_NQR_line_MHz": 0.017}, "Zn": {"Vzz_1e21_V_per_m2": -2.45, "asymmetry": 0.56, "Vzz_axis": "at 88° to its shortest bond (to F)", "isotope": "67Zn", "quadrupole_coupling_size_MHz": 7.23, "highest_NQR_line_MHz": 2.06}, "F1": {"Vzz_1e21_V_per_m2": 17.1, "asymmetry": 0.07}, "F2": {"Vzz_1e21_V_per_m2": 19.0, "asymmetry": 0.04}}}, "ground_state": {"method": "r²SCAN", "program": "dft", "energy_above_hull_meV_per_atom": 17, "magnetic_order": "antiferromagnetic"}, "notes_on_the_results": {"notes": ["The remaining notes are on the crystal's structure and ground state.", "Where a spin is spread over several atoms, as here, the gap in r²SCAN was typically about half of HSE06's in our tests."]}, "run_times": {"this_property": ["r²SCAN single point with electric field gradients (24 atoms, 100 k-points, spin-polarised): 75 s on 16 vCPUs (Intel Xeon)."]}}